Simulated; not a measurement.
{"formula": "C12H14N2OS", "space_group": "P-1", "property": "refractive index and optical absorption", "method": {"name": "r²SCAN+rVV10 by independent particles, moved to HSE06's gap, without excitons, local fields, phonons or spin–orbit coupling", "program": "dft", "known_error": "In our tests on three crystals of molecules or rare-gas atoms the refractive index was 6 to 9% too high, partly because their relaxed cells are denser than the measured ones."}, "notes": ["Local fields, which are strong in a molecule or a molecular ion, would lower the index most along its bonds, and can halve the birefringence, though they hardly changed a carbonate's.", "The onsets rest on HSE06's gap, which is too narrow in such crystals, and leave out excitons, which lower a real edge and so take back much of that error, or reverse it. In our two tests, that gap lay 0.3 and 0.4 eV above the measured edge of absorption.", "Coordinates of k are in the reciprocal axes of the conventional cell.", "The remaining notes are on the crystal's structure and ground state.", "In a crystal of molecules, the gap in r²SCAN+rVV10 was typically 35 to 45% narrower than by G₀W₀ in our tests."], "structure": {"cell": {"a": 7.263, "b": 8.921, "c": 9.35, "alpha": 111.36, "beta": 88.86, "gamma": 101.46}, "sites": [["C", "2i", 0.0343, 0.322, 0.0498], ["C", "2i", 0.068, 0.7964, 0.1007], ["C", "2i", 0.2309, 0.3958, 0.026], ["C", "2i", 0.2351, 0.3475, 0.5112], ["C", "2i", 0.2652, 0.9008, 0.4768], ["C", "2i", 0.2574, 0.6306, 0.5049], ["C", "2i", 0.2822, 0.1265, 0.8454], ["C", "2i", 0.2861, 0.5314, 0.5847], ["C", "2i", 0.2992, 0.8024, 0.5703], ["C", "2i", 0.367, 0.6092, 0.7344], ["C", "2i", 0.3722, 0.8771, 0.7238], ["C", "2i", 0.4106, 0.7794, 0.8026], ["H", "2i", 0.0392, 0.5779, 0.8954], ["H", "2i", 0.0399, 0.2588, 0.1301], ["H", "2i", 0.075, 0.735, 0.1815], ["H", "2i", 0.103, 0.3076, 0.4416], ["H", "2i", 0.1147, 0.8965, 0.4626], ["H", "2i", 0.2123, 0.8487, 0.0842], ["H", "2i", 0.1998, 0.573, 0.3865], ["H", "2i", 0.2193, 0.2912, 0.5981], ["H", "2i", 0.3183, 0.852, 0.3625], ["H", "2i", 0.3344, 1.0297, 0.5303], ["H", "2i", 0.3437, 0.2984, 0.4361], ["H", "2i", 0.3958, 0.5353, 0.798], ["H", "2i", 0.4697, 0.3489, 0.9159], ["H", "2i", 0.4709, 0.8397, 0.9198], ["O", "2i", 0.3021, 0.5418, 0.0963], ["N", "2i", 0.3309, 0.2963, 0.9224], ["N", "2i", 0.4159, 0.049, 0.8022], ["S", "2i", 0.0431, 0.0296, 0.8115]], "relaxed_in": "r²SCAN+rVV10", "starting_structure": "a measured one from the Crystallography Open Database"}, "values": {"refractive_index_at_long_wavelengths": 1.78, "electronic_permittivity": 3.17, "refractive_index_at_589_nm": 1.82, "refractive_index_at_589_nm_by_polarisation": {"at 39° from c": 1.7, "at 38° from a": 1.78, "at 29° from b": 1.98}, "birefringence_at_long_wavelengths": 0.247, "birefringence_at_589_nm": 0.282, "abbe_number": 23, "onset_of_direct_absorption_at_1_per_μm_eV": 4.2, "onset_above_band_gap_eV": 0.05, "onset_of_direct_absorption_at_10_per_μm_eV": 4.23, "direct_absorption_at_589_nm_per_μm": 0, "efficiency_of_an_ideal_solar_cell_0.5_μm_thick_by_direct_absorption_percent": 0.0}, "ground_state": {"method": "r²SCAN+rVV10", "program": "dft", "energy_above_hull_meV_per_atom": 157, "magnetic_order": "none"}, "notes_on_the_results": {"notes": ["Every transition is moved up by 0.85 eV, which makes the least direct gap 4.20 eV, as in HSE06. The band gap in HSE06 is 4.15 eV, and without phonons nothing is absorbed between the two.", "The transition across r²SCAN+rVV10's least direct gap, at the zone-boundary point k = (0.5, 0, 0), is weak: its Kane energy 2|p|²/m is 0.44 eV, as a mean over polarisations. The first transition at that point whose mean Kane energy is 1 eV or more lies 0.75 eV higher. But absorption is strong just above that gap, so the transition across the least direct gap doesn't describe the edge.", "Some polarisation reaches 1 per μm at 4.20 eV, and at 4.86 eV all of them do, a spread of 0.66 eV. The first polarisation lies at 48° from b and the last at 39° from c, 52° apart. In between, the strongest absorption falls back to 1.1 per μm, at 4.74 eV.", "Up to 11 eV, the mean ε₂, smoothed by 0.1 eV, has peaks of 1.0 at 4.3 eV, 3.0 at 5.2 eV and 4.8 at 6.1 eV.", "The remaining notes are on the crystal's structure and ground state.", "Its volume ends 8% smaller and its cell's c ends 7% shorter than in the measured structure from which it began. The calculation leaves out thermal and zero-point expansion."]}, "run_times": {"this_property": ["HSE06 single point with band energies (60 atoms, 12 k-points, bands at 8 k-points): 31 s on 16 vCPUs (AMD EPYC).", "r²SCAN+rVV10 single point with independent-particle optics (60 atoms, 36 k-points, 223 bands, k·p interpolation between the k-points): 35 s on 16 vCPUs (AMD EPYC).", "r²SCAN+rVV10 single point with independent-particle optics (60 atoms, 36 k-points, 1 k-point for the optics, 82 empty bands): 30 s on 16 vCPUs (AMD EPYC).", "Together these used 26 vCPU-minutes."]}}